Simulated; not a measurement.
{"formula": "Pd6AuBi2", "space_group": "C2/m", "property": "optical response and colour of a metal", "method": {"name": "r²SCAN", "program": "dft", "known_error": "In our tests on 21 metals, its reflectance near 633 nm missed the measured one by 4 percentage points in the median, but by 19 to 28 in copper, TiN and AuAl₂, and in an earlier test by 38 in VN."}, "notes": ["The spectrum is that of independent particles, without local fields or spin–orbit coupling. The free electrons' damping isn't calculated, but taken as 0.1 eV. The transitions between bands are smeared by 0.1 eV, and their lifetimes, which would smooth peaks and dips, are left out.", "A reflectance is a flat surface's at normal incidence, and the colour is that of its mirror reflection in daylight. They and ε are means over polarisations. The film is free-standing and has that mean ε, and the sunlight is AM1.5G. The sphere is far smaller than the wavelength, and a value for a range is a mean over photon energy.", "The lowest plasmon is taken as the first energy at which ε₁ rises through zero with an ε₂ under 2, or under 5 if that zero is sharp."], "values": {"unscreened_plasma_energy_of_free_electrons_eV": 4.48, "least_unscreened_plasma_energy_over_polarisations_eV": 3.75, "polarisation_of_plasmon_and_onset": "in the direction in which the crystal conducts best", "lowest_plasmon_eV": null, "interband_onset_eV": null, "reflectance_percent": {"450 nm": 53, "550 nm": 54, "633 nm": 58, "650 nm": 59}, "permittivity_at_633_nm": {"ε1": -4.6, "ε2": 19}, "interband_ε2": {"0.5 eV": 93, "0.75 eV": 50, "1 eV": 36, "1.25 eV": 30, "1.5 eV": 25, "2 eV": 18, "3 eV": 13, "5 eV": 7.0}, "plasmonic_quality_−ε1/ε2_at_633_nm": 0.24, "colour_CIELAB": {"L*": 79, "a*": 2, "b*": 2, "C*": 3}, "sunlight_absorbed_by_an_opaque_piece_percent": 38, "daylight_through_a_10_nm_film_percent": 25, "width_of_hyperbolic_range_eV": 0.0, "absorption_of_a_small_sphere_in_water_um2_per_um3": {"400 to 700 nm": 16, "700 to 1350 nm": 5.1}, "mean_interband_ε2_from_800_to_2500_nm": 42}, "structure": {"cell": {"a": 8.815, "b": 4.277, "c": 8.56, "beta": 103}, "sites": [["Pd", "4i", 0.0084, 0, 0.3358], ["Pd", "4i", 0.3398, 0, 0.103], ["Pd", "4i", 0.3421, 0, 0.4428], ["Au", "2a", 0, 0, 0], ["Bi", "4i", 0.3153, 0, 0.7568]], "relaxed_in": "r²SCAN", "starting_structure": "a calculated one from the Alexandria database"}, "ground_state": {"method": "r²SCAN", "program": "dft", "energy_above_hull_meV_per_atom": 22, "magnetic_order": "none"}, "notes_on_the_results": {"notes": ["The free electrons' plasma energy is 4.48 eV (5.2 at 10° from a, 4.4 along b and 3.8 nearly perpendicular to the ab plane). The plasmon is given for light polarised in the direction in which the crystal conducts best. That polarisation's ε₁ first rises through zero at 8.69 eV, but with an ε₂ of 3.0 that is too damped to count as a plasmon. With such a loss a zero counts only if its width is under a fifth of its energy, and this one's width is 6.91 eV. That polarisation has no plasmon up to 24 eV.", "For light polarised in the direction in which the crystal conducts best, the ε₂ of the transitions between bands is already over 1 at 0.3 eV, the lowest energy that is looked at, so no onset is given.", "At 633 nm, depending on the polarisation, the reflectance runs from 55 to 62%, a contrast of 7 points.", "The absorption of a small sphere of it in water has no strong, clear peak between 0.5 and 5 eV, but rises to 72 μm² per μm³ by 5 eV. The sphere's plasmon needs ε₁ near −3.5 and a small ε₂.", "From 2.31 eV to 2.55 eV, ε₁ is negative for one polarisation and positive for another. But to count as hyperbolic it has to be larger in size than ε₂ in both, and no such range is 0.05 eV wide. Within that stretch it comes nearest at 2.40 eV, where ε is −5.6 + 16i at 34° from a and 0.20 + 16i along b."]}, "run_times": {"this_property": ["r²SCAN single point with independent-particle optics (9 atoms, 384 k-points, 192-point k-mesh for the optics, 157 bands, k·p interpolation between the k-points): 2.4 min on 4 vCPUs (AMD EPYC)."]}}